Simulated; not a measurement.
{"material": "amorphous SiO₂/largely crystalline HfO₂ with an oxide layer of 75% Sn and 25% Ge", "family": "dipole layers between amorphous silica and largely crystalline hafnia", "design": {"dopant": "Sn", "codopant": "Ge", "share": 25}, "added_cations_1e14_per_cm2": {"Ge": 1.81, "Sn": 5.44}, "method": "Learned potentials made this structure. NEP89 quenched the two films, and PET-MAD relaxed them, and then, with every mass set to 25 u, melted the middle of the stack at 5000 K, held it at 3200 K for 4.5 ps, cooled it to 1400 K in 9 ps and then to 100 K, and relaxed it. r²SCAN at 500 eV (PAW, Γ point, dipole correction) then relaxed it for up to 12 steps, towards 0.12 eV/Å. Atoms tagged 0 stayed where the potentials put them, and those tagged 2 moved as one body. The undoped stacks' and crystalline oxides' values were calculated beforehand in the DFT code, with the same PAW files. A threshold shift is the vacuum step of a blank, which is the same stack with a layer of HfO₂, less this stack's.", "check_against_measurements": "This method missed its check: for six elements, differences between mean shifts were 0.32 V off, where 0.25 was allowed and predicting no change gives 0.44. That supports a large change's direction, and not its size. The other quantities are unchecked. No measured shift was compared for Ge. No measured shift was compared for Sn.", "limits": "There is no silicon channel, gate metal or fixed charge, and the layer was put at the interface by hand. The potentials have no explicit long-range electrostatics. PET-MAD's energies favour large dipoles more than r²SCAN's do, so it probably exaggerates differences between layers. The slab's free faces can set its gap. The melt's height is fixed by an assumed volume for each oxide, which the added thickness mostly repeats.", "note": "This is one small glass. Its step scatters from glass to glass by 0.6 to 1.2 V, depending on the layer, so only the mean of many is a prediction. A state's shares are as the DFT code divides it among the atoms, and another division would give other shares.", "zero_of_the_shifts": "The blank only adds HfO₂ to HfO₂, which should shift nothing, yet its vacuum step lies 0.26 ± 0.05 V from that of the stack with no layer, for an unknown cause. So the zero of these shifts is unsure by about that much, and those from the blank were mostly more negative than the measured ones.", "threshold_shift_of_all_cells_V": {"mean": 0.03, "standard_error": 0.074, "cells": 123, "mean_from_the_stack_with_no_layer": 0.295}, "r2SCAN": {"vacuum_step_hafnia_less_silica_eV": -2.319, "slab_gap_eV": 2.931, "highest_filled_state_shares": {"Si": 0.0, "O": 0.96, "Hf": 0.0, "Sn": 0.03, "Ge": 0.0}, "lowest_empty_state_shares": {"Si": 0.0, "O": 0.58, "Hf": 0.08, "Sn": 0.32, "Ge": 0.01}, "threshold_shift_V": 0.524, "largest_force_left_eV_per_angstrom": 0.119, "dopants": {"Ge": {"effective_coordination_number": 3.98, "oxygen_bond_angstrom": 1.752, "share_of_its_oxygens_on_Si": 0.25, "share_of_its_oxygens_on_Hf": 0.5}, "Sn": {"effective_coordination_number": 5.04, "oxygen_bond_angstrom": 2.05, "share_of_its_oxygens_on_Si": 0.08, "share_of_its_oxygens_on_Hf": 0.72}}, "Si_O_Si_bridges": 46, "oxygens_on_one_Si": 4, "O_O_bonds": 0}, "structure_from_the_learned_potentials": {"cell_angstrom": [10.5, 10.5, 29.0], "elements": "Si O O Si O O Si O O O O O O O O O O O Si Si O Si O O O O Si Si O O Si O O Si Si O Si O Si Si O O O O Si Si O O O O O O O Si Si O O O Si Si Si O O Si O O O Si O O O Si O O O O Hf O O O O Hf O O O O Hf O O O O O O Hf O Hf O O Hf O O O O Hf Hf Hf Hf Hf O Hf Hf Hf Hf O Hf Hf Hf O Hf O O O O Hf O Hf O O O O O O O O O O Hf O O Hf O Hf O O O O O Sn Sn O O O Sn O O Sn O Sn O O O O Ge Sn O Ge O O", "tags": "001001101000110110010000100110111011001001111000011011011100100101110101111211211112112222121222212212221121211121221122111221112212122211222112111111111111111111111111", "positions_angstrom": [[9.808, 4.388, 6.064], [6.827, 3.411, 7.858], [9.512, 6.88, 12.159], [0.954, 9.727, 6.512], [6.502, 7.398, 5.516], [4.878, 6.748, 9.955], [2.969, 4.489, 9.224], [2.878, 5.903, 8.42], [8.63, 7.78, 9.833], [0.759, 0.532, 5.526], [5.803, 4.938, 6.068], [9.678, 7.114, 7.52], [9.065, 2.737, 14.982], [3.7, 1.689, 11.641], [9.866, 4.404, 7.679], [2.975, 8.314, 9.261], [9.299, 1.435, 12.106], [4.779, 7.23, 7.353], [6.358, 0.833, 6.5], [9.329, 0.124, 13.08], [8.28, 4.0, 5.67], [10.03, 7.358, 5.957], [0.396, 3.266, 5.572], [7.738, 0.859, 7.399], [6.266, 4.421, 10.175], [0.888, 8.255, 5.831], [6.811, 3.658, 6.262], [9.62, 8.114, 11.122], [2.648, 9.825, 11.353], [4.859, 0.7, 7.216], [10.4, 4.106, 9.189], [0.307, 0.073, 13.761], [5.909, 2.995, 12.393], [3.263, 0.778, 7.65], [5.803, 3.285, 9.142], [3.274, 4.808, 10.795], [3.914, 7.117, 8.696], [10.159, 9.804, 7.534], [5.354, 1.645, 11.614], [6.037, 6.415, 6.711], [4.265, 3.652, 8.677], [10.256, 4.495, 12.967], [5.82, 1.889, 10.023], [1.507, 3.812, 9.098], [4.128, 6.119, 11.271], [0.844, 1.93, 6.377], [7.196, 6.24, 7.87], [6.655, 10.052, 5.519], [10.175, 5.834, 5.39], [1.088, 1.332, 10.792], [10.046, 5.258, 10.297], [2.39, 1.992, 6.94], [0.682, 8.234, 10.644], [2.627, 0.832, 10.77], [7.415, 8.677, 5.913], [9.178, 9.393, 12.011], [9.639, 2.894, 9.931], [3.158, 0.887, 9.241], [9.21, 0.554, 8.046], [8.287, 7.394, 8.288], [9.98, 1.499, 10.647], [6.299, 2.237, 5.655], [8.869, 8.301, 5.269], [2.296, 8.373, 10.76], [10.222, 1.77, 7.576], [7.894, 4.81, 12.039], [5.841, 0.264, 12.298], [6.356, 4.451, 11.789], [7.6, 8.695, 7.555], [9.238, 0.428, 9.653], [2.43, 9.941, 7.18], [9.421, 5.307, 11.824], [6.31, 5.642, 20.154], [5.824, 0.712, 15.234], [2.71, 5.524, 19.973], [6.288, 9.077, 23.72], [4.159, 1.475, 16.123], [8.155, 5.335, 14.828], [2.79, 9.079, 23.722], [10.137, 10.364, 16.414], [9.872, 8.021, 19.82], [7.733, 1.632, 15.912], [2.821, 8.075, 19.902], [4.535, 6.674, 21.717], [4.61, 5.197, 18.266], [3.095, 0.232, 20.123], [4.533, 2.676, 23.294], [9.786, 6.638, 23.679], [1.037, 9.398, 21.908], [2.787, 3.825, 23.731], [7.661, 0.487, 17.686], [6.284, 1.383, 23.664], [4.451, 0.507, 17.897], [2.787, 0.014, 22.188], [1.029, 1.428, 21.709], [6.289, 0.014, 22.192], [4.533, 1.423, 21.708], [6.108, 8.07, 19.691], [9.788, 0.018, 22.195], [9.788, 9.081, 23.726], [9.748, 5.503, 20.045], [4.538, 9.396, 21.903], [8.037, 1.427, 21.712], [4.538, 7.93, 23.298], [9.847, 9.494, 18.234], [8.002, 1.668, 19.416], [1.034, 2.676, 23.299], [2.663, 4.468, 17.997], [6.282, 3.825, 23.721], [1.056, 6.982, 19.669], [7.988, 6.921, 19.64], [9.76, 4.296, 18.354], [8.04, 7.93, 23.299], [8.043, 8.529, 18.353], [6.285, 5.265, 22.198], [2.785, 5.265, 22.204], [4.568, 6.733, 19.641], [6.17, 2.895, 19.155], [1.037, 7.932, 23.304], [9.785, 1.386, 23.669], [2.853, 6.229, 16.425], [1.151, 8.345, 17.952], [6.441, 8.628, 16.309], [9.787, 5.268, 22.205], [8.04, 6.676, 21.716], [2.768, 9.548, 18.545], [9.425, 0.23, 19.856], [7.977, 5.515, 18.076], [8.038, 4.15, 21.911], [8.041, 9.399, 21.906], [9.723, 2.839, 19.864], [2.787, 6.637, 23.675], [6.283, 0.354, 19.972], [2.783, 1.383, 23.659], [1.036, 4.152, 21.917], [6.29, 6.634, 23.669], [6.278, 9.426, 18.175], [8.396, 2.905, 17.678], [4.532, 4.147, 21.906], [8.035, 2.679, 23.298], [9.784, 3.827, 23.731], [4.61, 1.702, 19.67], [2.943, 2.841, 19.54], [1.033, 6.679, 21.721], [3.023, 7.242, 11.711], [2.486, 0.46, 15.747], [4.455, 8.627, 14.439], [6.183, 9.653, 13.97], [7.728, 7.139, 15.517], [5.284, 5.607, 12.295], [8.116, 0.229, 14.194], [0.968, 3.237, 18.051], [0.865, 6.861, 16.215], [3.487, 3.182, 16.731], [1.528, 8.421, 15.169], [4.504, 7.389, 15.953], [7.282, 8.028, 13.806], [6.34, 4.383, 17.575], [6.126, 2.864, 16.287], [1.127, 0.284, 18.557], [6.013, 6.056, 16.187], [0.881, 5.754, 18.048], [9.567, 4.36, 14.594], [1.064, 1.937, 19.626], [0.229, 4.936, 15.794], [0.97, 10.088, 15.303], [9.48, 7.576, 16.427], [4.334, 8.279, 17.828]]}, "structure_after_r2SCAN": {"cell_angstrom": [10.5, 10.5, 29.0], "elements": "Si O O Si O O Si O O O O O O O O O O O Si Si O Si O O O O Si Si O O Si O O Si Si O Si O Si Si O O O O Si Si O O O O O O O Si Si O O O Si Si Si O O Si O O O Si O O O Si O O O O Hf O O O O Hf O O O O Hf O O O O O O Hf O Hf O O Hf O O O O Hf Hf Hf Hf Hf O Hf Hf Hf Hf O Hf Hf Hf O Hf O O O O Hf O Hf O O O O O O O O O O Hf O O Hf O Hf O O O O O Sn Sn O O O Sn O O Sn O Sn O O O O Ge Sn O Ge O O", "tags": "001001101000110110010000100110111011001001111000011011011100100101110101111211211112112222121222212212221121211121221122111221112212122211222112111111111111111111111111", "positions_angstrom": [[9.808, 4.388, 6.064], [6.827, 3.411, 7.858], [9.528, 6.91, 12.133], [0.954, 9.727, 6.512], [6.502, 7.398, 5.516], [4.876, 6.74, 9.952], [2.976, 4.492, 9.22], [2.878, 5.903, 8.42], [8.631, 7.801, 9.827], [0.759, 0.532, 5.526], [5.803, 4.938, 6.068], [9.678, 7.114, 7.52], [9.106, 2.728, 14.703], [3.731, 1.703, 11.614], [9.866, 4.404, 7.679], [2.996, 8.325, 9.265], [9.254, 1.513, 12.028], [4.779, 7.23, 7.353], [6.358, 0.833, 6.5], [9.372, 0.202, 12.973], [8.28, 4.0, 5.67], [10.03, 7.358, 5.957], [0.396, 3.266, 5.572], [7.738, 0.859, 7.399], [6.249, 4.448, 10.146], [0.888, 8.255, 5.831], [6.811, 3.658, 6.262], [9.646, 8.141, 11.085], [2.641, 9.846, 11.353], [4.859, 0.7, 7.216], [10.429, 4.138, 9.16], [0.397, 0.269, 13.557], [5.96, 2.992, 12.334], [3.263, 0.778, 7.65], [5.802, 3.31, 9.113], [3.272, 4.811, 10.793], [3.914, 7.117, 8.696], [10.159, 9.804, 7.534], [5.388, 1.66, 11.518], [6.037, 6.415, 6.711], [4.265, 3.652, 8.677], [10.304, 4.529, 12.821], [5.835, 1.905, 9.949], [1.522, 3.808, 9.088], [4.128, 6.119, 11.267], [0.844, 1.93, 6.377], [7.196, 6.24, 7.87], [6.655, 10.052, 5.519], [10.175, 5.834, 5.39], [1.1, 1.376, 10.783], [10.073, 5.338, 10.21], [2.39, 1.992, 6.94], [0.705, 8.23, 10.61], [2.632, 0.848, 10.759], [7.415, 8.677, 5.913], [9.247, 9.437, 11.96], [9.649, 2.955, 9.918], [3.166, 0.888, 9.239], [9.21, 0.554, 8.046], [8.287, 7.394, 8.288], [9.995, 1.555, 10.604], [6.299, 2.237, 5.655], [8.869, 8.301, 5.269], [2.311, 8.388, 10.755], [10.222, 1.77, 7.576], [7.917, 4.845, 11.952], [5.918, 0.26, 12.09], [6.372, 4.47, 11.749], [7.6, 8.695, 7.555], [9.257, 0.457, 9.648], [2.43, 9.941, 7.18], [9.436, 5.357, 11.715], [6.318, 5.889, 19.721], [5.791, 0.845, 14.865], [2.72, 5.775, 19.558], [6.291, 9.344, 23.291], [4.164, 1.658, 15.744], [8.056, 5.259, 14.663], [2.793, 9.347, 23.293], [10.183, 10.475, 16.107], [9.907, 8.263, 19.436], [7.632, 1.773, 15.553], [2.858, 8.331, 19.426], [4.537, 6.942, 21.289], [4.609, 5.347, 17.859], [3.139, 0.453, 19.679], [4.536, 2.944, 22.865], [9.789, 6.906, 23.25], [1.039, 9.666, 21.48], [2.789, 4.092, 23.303], [7.691, 0.733, 17.322], [6.287, 1.651, 23.236], [4.528, 0.727, 17.503], [2.79, 0.281, 21.76], [1.032, 1.696, 21.28], [6.291, 0.282, 21.763], [4.535, 1.691, 21.28], [6.103, 8.3, 19.232], [9.79, 0.286, 21.766], [9.791, 9.349, 23.298], [9.718, 5.745, 19.607], [4.54, 9.664, 21.474], [8.04, 1.695, 21.284], [4.541, 8.198, 22.87], [9.86, 9.75, 17.941], [7.972, 1.929, 19.047], [1.037, 2.944, 22.87], [2.662, 4.667, 17.531], [6.284, 4.093, 23.293], [1.121, 7.258, 19.253], [7.999, 7.167, 19.215], [9.751, 4.573, 17.902], [8.042, 8.198, 22.87], [8.074, 8.762, 17.934], [6.288, 5.532, 21.769], [2.788, 5.533, 21.776], [4.566, 6.952, 19.198], [6.173, 3.134, 18.822], [1.04, 8.2, 22.875], [9.787, 1.653, 23.241], [2.81, 6.329, 15.999], [1.157, 8.582, 17.512], [6.514, 8.831, 15.868], [9.789, 5.536, 21.776], [8.043, 6.944, 21.288], [2.777, 9.835, 18.038], [9.405, 0.492, 19.515], [7.959, 5.826, 17.623], [8.04, 4.418, 21.483], [8.043, 9.667, 21.478], [9.704, 3.083, 19.4], [2.79, 6.905, 23.246], [6.299, 0.586, 19.576], [2.785, 1.651, 23.231], [1.038, 4.419, 21.488], [6.292, 6.902, 23.241], [6.296, 9.628, 17.729], [8.254, 3.253, 17.28], [4.535, 4.415, 21.478], [8.038, 2.946, 22.87], [9.787, 4.095, 23.302], [4.612, 1.917, 19.263], [2.953, 3.071, 19.109], [1.035, 6.947, 21.292], [3.027, 7.246, 11.707], [2.55, 0.343, 15.723], [4.42, 8.751, 14.082], [6.222, 9.672, 13.745], [7.702, 7.171, 15.117], [5.285, 5.595, 12.293], [8.141, 0.232, 14.065], [0.954, 3.469, 17.655], [0.82, 7.005, 15.841], [3.355, 3.332, 16.249], [1.506, 8.48, 14.724], [4.428, 7.496, 15.553], [7.199, 7.998, 13.406], [6.382, 4.557, 17.194], [5.991, 2.992, 15.97], [1.109, 0.519, 18.262], [5.953, 6.213, 15.797], [0.9, 6.0, 17.671], [9.526, 4.372, 14.389], [1.059, 2.22, 19.23], [0.104, 5.032, 15.623], [1.023, 10.138, 15.053], [9.457, 7.68, 15.896], [4.342, 8.456, 17.364]]}, "run_times": ["melt and quench of 2 cells with the learned potential PET-MAD, 64 runs (168 atoms): 3,478 to 8,667 s each on 4 vCPUs (AMD EPYC).", "r²SCAN relaxation, 128 runs (168 atoms): 98 to 833 s each on 16 vCPUs (AMD EPYC, Intel Xeon).", "HSE06 single point, 4 runs (168 atoms): 520 to 907 s each on 16 vCPUs (AMD EPYC, Intel Xeon)."]}